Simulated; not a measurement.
{"formula": "Na4MgTeO6", "space_group": "C2", "property": "point defect", "of": {"defect": "Li on Mg's site"}, "method": {"name": "r²SCAN supercell at one k-point, searched from several starting structures in PBEsol, relaxed in VASP, given its energies by single points in our DFT code, corrected for its size, and set against HSE06's band edges", "program": "VASP 6.6.1 for the supercells' structures, with our DFT code for their energies, our DFT code for the band edges and the permittivity, and pydefect 0.10.1 for the correction", "known_error": "Twenty-four acceptors' levels were 0.26 eV from measured ones on average, and mostly too deep, and localised holes were up to 0.8 eV too deep; formation energies were 0.5 eV off for Schottky and Frenkel pairs, nearly all in halides, and a like calculation of neutral oxygen vacancies was 0.8 eV off. All those tests but the oxygen vacancies' had VASP's energies for the supercells, and not our DFT code's. The cells weren't relaxed again in our DFT code, which would usually change the energies only slightly. A capture's relaxation and emission peak are more sensitive to that."}, "notes": ["Charges from +3 to −1 were calculated, in a supercell of 96 atoms whose images lie 10.9 Å apart. There, at one mean-value k-point, away from Γ, VASP relaxed 16 defect structures with PBEsol, and then, with r²SCAN, the best at each charge that the defect held. A relaxation stops, often at its first step in the second functional, once it is predicted to gain under 4 meV more in the first or 8 meV in the second, and that gain is counted. One that runs out of steps may have up to 50 meV left. The size correction (after Kumagai and Oba) uses a static permittivity of 6.8 to 10.8 by axis.", "The remaining notes are on the crystal's structure and ground state.", "The gap in r²SCAN is typically 20 to 30% too narrow, by our tests."], "caution": "Some of these results are doubtful; see the notes after them.", "values": {"host_band_gap_eV": 4.6, "stable_charges": [0, -1], "further_charges_may_be_stable": true, "transition_levels": [{"charges": "0/-1", "above_valence_band_eV": 1.85, "below_conduction_band_eV": 2.75, "kind": "hole localised at the defect"}], "formation_energy_with_fermi_level_at_valence_band_top_eV": {"+1": null, "0": 0.77, "-1": 2.62}, "formation_energy_with_fermi_level_in_mid_gap_eV": 0.32, "growth_for_these_energies": {"favours_the_defect": "most", "chemical_potentials_from_elements_at_0_K_eV": {"Li": -2.42, "Mg": -5.12}, "in_equilibrium_with": ["O₂ gas at 1000 K and 1 bar", "solid Na₄TeO₅ from the Materials Project", "solid Li₂O from the Materials Project"]}, "unpaired_electrons": {"0": 1, "-1": 0}, "capture_of_a_carrier": {"charge_before": 0, "captures": "electron", "zero_phonon_line_eV": 2.75, "relaxation_energy_eV": 1.38, "mean_phonon_energy_meV": 56, "huang_rhys_factor": 24.5, "classical_barrier_to_nonradiative_capture_eV": 0.34, "emission_peak_if_radiative_eV": 1.37, "emission_width_at_300_K_eV": 0.73}}, "structure": {"cell": {"a": 5.449, "b": 9.397, "c": 5.67, "beta": 109.25}, "sites": [["Na", "2a", 0, 0, 0], ["Na", "2a", 0, 0.3177, 0], ["Na", "2a", 0, 0.6637, 0], ["Na", "2b", 0, 0.1597, 0.5], ["Mg", "2b", 0, 0.8273, 0.5], ["Te", "2b", 0, 0.4927, 0.5], ["O", "4c", 0.2001, 0.6477, 0.7077], ["O", "4c", 0.225, 0.4811, 0.296], ["O", "4c", 0.2361, 0.351, 0.709]], "relaxed_in": "r²SCAN", "starting_structure": "a guess, made by putting other elements into another crystal's structure, and relaxing or resizing it with learned potentials"}, "ground_state": {"method": "r²SCAN", "program": "our DFT code", "energy_above_hull_meV_per_atom": 0, "magnetic_order": "none"}, "notes_on_the_results": {"notes": ["Aligned by the mean electrostatic potential, HSE06's valence-band top lies 0.86 eV below r²SCAN's, and its conduction-band bottom 0.27 eV above r²SCAN's, whose gap is 3.48 eV with the supercell's settings. These values leave out spin–orbit coupling, which hardly changes the ground state's gap. Unless it is said below, a deep level stays put while those edges move, so its depth changes by that edge's shift.", "The formation energies and levels are from single points in our DFT code with r²SCAN, at the same k-point, on the structures that VASP relaxed: the perfect cell's and the defect's at charges of +3, +2, +1, 0 and −1, and also as the trapped hole distorts it. The elements' energies are our DFT code's too, as the chemical potentials are. The structures, the spins, the orbitals that decide which states count and the relaxation that follows a capture are VASP's. So are r²SCAN's own gap and band edges above, and the energy by which the perfect crystal traps a carrier, which therefore compares only roughly with the energies here.", "At the level (0/−1) the hole is localised on a pair of O that were 2.74 Å apart. Its energy is taken from the orbital that it empties, in the distorted cell with that orbital filled, since r²SCAN would spread it out, and moves with the valence-band top from r²SCAN to HSE06. It isn't known whether the defect can turn positive, since no starting structure put a second hole into the first one's distortion.", "At a charge of −1, it has 6 O at 2.16 to 2.27 Å, where Mg had 6 O at 2.13 to 2.16 Å. At a charge of 0 the defect has the localised hole. It is shared by two O, which close from 2.74 to 2.43 Å and hold 62% and 30% of its orbital.", "At a charge of +1 it or the atoms near it can rearrange, but the best such structure that was found didn't come out stable: it has 6 O at 1.98 to 2.20 Å, where Mg had 6 O at 2.13 to 2.16 Å, and lies 0.4 Å off the site, and two O have formed a bond of 1.57 Å.", "At a charge of 0 the defect can capture an electron from the conduction-band bottom, which frees 2.75 eV. The atoms then move, by 2.5 amu^½ Å in mass-weighted distance, and give 1.38 eV to phonons, so the emission peaks at 1.37 eV. Of that relaxation, 0.40 eV is the correction for the cell's size, mostly for the ions' polarisation beyond it. The motion and its forces are only those within the cell. By the forces that set off that motion, the phonons' mean energy is 56 meV, and so the Huang–Rhys factor is 25. That makes the band 0.66 eV wide at half its height in the cold, and 0.73 eV at 300 K. The two states' parabolas cross 0.34 eV up, which is the classical barrier to capture without light. Any error in HSE06's gap passes into these energies. Stiff modes rule the phonons' mean energy, so the Huang–Rhys factor is a lower bound. The electron is taken from its band's edge, though by this method it first traps itself in this crystal, by 0.48 eV, which would lower the zero-phonon line by as much. In our tests in GaN, this method's emission peaks were 0.15 to 0.9 eV too low.", "By this method a hole also traps itself in the perfect crystal, by 1.04 eV, so no more than the rest of its depth binds it to the defect.", "O₂ is taken as no richer than at 1000 K and 1 bar, and all else is at 0 K. With the Fermi level less than 1.98 eV below the conduction-band bottom its energy is below zero, so it would form until it had pushed the Fermi level back.", "Only the nearest neighbours are listed, so longer bonds may be left out. HSE06 often makes so wide a gap too narrow, by a few tenths of an eV or, in the widest, by over 2 eV, so levels may lie further from one edge or both than is given, and one just inside the true gap may be missed. The edges' error also passes into the formation energies of charged states, and of those with a shallow or localised carrier.", "Another form of this crystal is 1 meV per atom lower, so this one may be unstable to a distortion that this supercell can't hold.", "With two or more holes, this defect may have a lower structure than the search found, since two O atoms can then bond, and not every pair was tried. So the values that this is likeliest to change aren't given, and the others are for the structures that were found."]}, "run_times": {"this_property": ["Our DFT code, r²SCAN single point (12 atoms, 84 k-points): 12 s on 4 vCPUs (Intel Xeon).", "Our DFT code, HSE06 single point with band energies (12 atoms, 36 k-points, bands at 1 k-point): 48 s on 16 vCPUs (Intel Xeon).", "Our DFT code, r²SCAN single point with band energies (12 atoms, 135 k-points, bands at 4 k-points): 17 s on 4 vCPUs (Intel Xeon).", "Our DFT code, r²SCAN DFPT Γ-point phonons, permittivity and Born charges with their ground state (12 atoms, 84 k-points, further k-points of its own for the field's response): 41 s on 16 vCPUs (Intel Xeon).", "pydefect, finite-size charge corrections, 27 runs: 2 to 4 s each on 4 vCPUs, summing to 64 s.", "Our DFT code, r²SCAN single point, 7 runs (96 atoms, 1 k-point): from 24 s (charged cell) to 83 s (spin-polarised, charged cell) on 4 vCPUs (Intel Xeon), summing to 5.2 min.", "Our DFT code, r²SCAN single point with band energies (12 atoms, 135 k-points, bands at 18 k-points): 23 s on 4 vCPUs (Intel Xeon).", "Its runs, timed or not, include those on the perfect crystal, and any on an element, but not those behind its hull of competing phases."]}}